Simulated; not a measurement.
{"series": "Responses to fields and strains: Fluorite oxides with 3 Ga on cation sites and 3 V on cation sites, in a cell of 32 formula units, stress-free", "what_changes": "the host", "about": "These values are gathered from the members' own records, and the series may have further members that aren't given here. A pair of members is compared in the methods that have both. The methods disagree on it if two put it in opposite orders, each by more than any stated margin, and it's otherwise too close to tell if one is within that margin. Signs are counted likewise. A percentage is null where the mean size is within the margin. Agreement between methods doesn't show that they're right.", "quantities": [{"quantity": "the polar phase's mean static permittivity", "methods_and_checks": ["DFT, for one domain at 0 K, from structures that the learned potential PET-MAD proposed. Each functional has its own relaxations. Against measurements, the static permittivity of stress-free cells in r²SCAN+rVV10 had errors of −31 to +145% (8 values) in HfO2 and its alloys and −11 to +27% (6 values) in ZrO2 and its alloys."], "members": [{"member": "Hf0.5Zr0.5O2", "r²SCAN+rVV10": 32.4, "PBEsol": 32.6, "LDA": 31.5}, {"member": "HfO2", "r²SCAN+rVV10": 30.0, "r²SCAN": 38.0, "PBEsol": 31.3, "LDA": 30.9}, {"member": "ZrO2", "note": "In r²SCAN+rVV10 and r²SCAN the polar cell lies 27 to 31% of the way from the pure phase to the tetragonal phase, so its piezoelectric constants can be far from an undistorted one's.", "r²SCAN+rVV10": 35.8, "r²SCAN": 40.7, "PBEsol": 35.3}], "agreement": {"margin": 0.4, "all methods": {"on_each_member's_sign": {"agree": 3, "disagree": 0}, "on_each_pair's_order": {"agree": 3, "disagree": 0}}, "PBEsol against r²SCAN+rVV10": {"on_each_member's_sign": {"agree": 3, "disagree": 0}, "on_each_pair's_order": {"agree": 3, "disagree": 0}, "mean_difference": 0.333, "mean_absolute_difference_as_percent_of_the_mean_size": 2.0, "mean_absolute_difference_in_changes_between_members_as_percent_of_their_mean_size": 31.0}, "LDA against r²SCAN+rVV10": {"on_each_member's_sign": {"agree": 2, "disagree": 0}, "on_each_pair's_order": {"agree": 1, "disagree": 0}, "mean_difference": 0.0, "mean_absolute_difference_as_percent_of_the_mean_size": 2.9, "mean_absolute_difference_in_changes_between_members_as_percent_of_their_mean_size": 75.0}, "r²SCAN against r²SCAN+rVV10": {"on_each_member's_sign": {"agree": 2, "disagree": 0}, "on_each_pair's_order": {"agree": 1, "disagree": 0}, "mean_difference": 6.45, "mean_absolute_difference_as_percent_of_the_mean_size": 19.6, "mean_absolute_difference_in_changes_between_members_as_percent_of_their_mean_size": 53.4}}}, {"quantity": "the polar phase's e33, in C/m²", "methods_and_checks": ["DFT, for one domain at 0 K, from structures that the learned potential PET-MAD proposed. Each functional has its own relaxations. Signs are for an axis along the polarisation, as counted from the fluorite structure. This quantity wasn't checked against measurements in HfO2 or ZrO2."], "members": [{"member": "Hf0.5Zr0.5O2", "r²SCAN+rVV10": -1.44, "PBEsol": -1.28, "LDA": -1.84}, {"member": "HfO2", "r²SCAN+rVV10": -1.51, "r²SCAN": -2.71, "PBEsol": -1.43, "LDA": -1.75}, {"member": "ZrO2", "note": "In r²SCAN+rVV10 and r²SCAN the polar cell lies 27 to 31% of the way from the pure phase to the tetragonal phase, so its piezoelectric constants can be far from an undistorted one's.", "r²SCAN+rVV10": -1.07, "r²SCAN": -1.24, "PBEsol": -0.97}], "agreement": {"margin": 0.015, "all methods": {"on_each_member's_sign": {"agree": 3, "disagree": 0}, "on_each_pair's_order": {"agree": 2, "disagree": 1}}, "PBEsol against r²SCAN+rVV10": {"on_each_member's_sign": {"agree": 3, "disagree": 0}, "on_each_pair's_order": {"agree": 3, "disagree": 0}, "mean_difference": 0.113, "mean_absolute_difference_as_percent_of_the_mean_size": 8.5, "mean_absolute_difference_in_changes_between_members_as_percent_of_their_mean_size": 18.2}, "LDA against r²SCAN+rVV10": {"on_each_member's_sign": {"agree": 2, "disagree": 0}, "on_each_pair's_order": {"agree": 0, "disagree": 1}, "mean_difference": -0.32, "mean_absolute_difference_as_percent_of_the_mean_size": 21.7, "mean_absolute_difference_in_changes_between_members_as_percent_of_their_mean_size": 228.6}, "r²SCAN against r²SCAN+rVV10": {"on_each_member's_sign": {"agree": 2, "disagree": 0}, "on_each_pair's_order": {"agree": 1, "disagree": 0}, "mean_difference": -0.685, "mean_absolute_difference_as_percent_of_the_mean_size": 53.1, "mean_absolute_difference_in_changes_between_members_as_percent_of_their_mean_size": 234.1}}}, {"quantity": "the polar phase's d33 with its plane clamped, in pm/V", "methods_and_checks": ["DFT, for one domain at 0 K, from structures that the learned potential PET-MAD proposed. Each functional has its own relaxations. Signs are for an axis along the polarisation, as counted from the fluorite structure. This quantity wasn't checked against measurements in HfO2 or ZrO2."], "members": [{"member": "Hf0.5Zr0.5O2", "r²SCAN+rVV10": -3.94, "PBEsol": -3.72, "LDA": -5.74}, {"member": "HfO2", "note": "Its own record lists a doubt. The polar phase's softest strain has a modulus of 40 GPa in r²SCAN+rVV10, 6 GPa in r²SCAN, 33 GPa in PBEsol and 38 GPa in LDA, so the constants d that involve it are uncertain.", "r²SCAN+rVV10": -4.07, "r²SCAN": -10.09, "PBEsol": -4.16, "LDA": -5.32}, {"member": "ZrO2", "note": "In r²SCAN+rVV10 and r²SCAN the polar cell lies 27 to 31% of the way from the pure phase to the tetragonal phase, so its piezoelectric constants can be far from an undistorted one's.", "r²SCAN+rVV10": -2.87, "r²SCAN": -3.49, "PBEsol": -2.74}], "agreement": {"margin": 0.05, "all methods": {"on_each_member's_sign": {"agree": 3, "disagree": 0}, "on_each_pair's_order": {"agree": 2, "disagree": 1}}, "PBEsol against r²SCAN+rVV10": {"on_each_member's_sign": {"agree": 3, "disagree": 0}, "on_each_pair's_order": {"agree": 3, "disagree": 0}, "mean_difference": 0.0867, "mean_absolute_difference_as_percent_of_the_mean_size": 4.0, "mean_absolute_difference_in_changes_between_members_as_percent_of_their_mean_size": 25.8}, "LDA against r²SCAN+rVV10": {"on_each_member's_sign": {"agree": 2, "disagree": 0}, "on_each_pair's_order": {"agree": 0, "disagree": 1}, "mean_difference": -1.53, "mean_absolute_difference_as_percent_of_the_mean_size": 38.1, "mean_absolute_difference_in_changes_between_members_as_percent_of_their_mean_size": 423.1}, "r²SCAN against r²SCAN+rVV10": {"on_each_member's_sign": {"agree": 2, "disagree": 0}, "on_each_pair's_order": {"agree": 1, "disagree": 0}, "mean_difference": -3.32, "mean_absolute_difference_as_percent_of_the_mean_size": 95.7, "mean_absolute_difference_in_changes_between_members_as_percent_of_their_mean_size": 450.0}}}, {"quantity": "the tetragonal phase's mean static permittivity", "methods_and_checks": ["DFT, for one domain at 0 K, from structures that the learned potential PET-MAD proposed. Each functional has its own relaxations. Against measurements, the static permittivity of stress-free cells in r²SCAN+rVV10 had errors of −31 to +145% (8 values) in HfO2 and its alloys and −11 to +27% (6 values) in ZrO2 and its alloys."], "members": [{"member": "Hf0.5Zr0.5O2", "note": "In every method the tetragonal cell has distorted with the cell's own period, and only 23 to 42% of the Hf and Zr that could have eight bonds keep them. That can halve its permittivity.", "r²SCAN+rVV10": 30.4, "r²SCAN": 29.3, "PBEsol": 31.1, "LDA": 32.8, "HSE06": 27.1}, {"member": "HfO2", "note": "In every method the tetragonal cell has distorted with the cell's own period, and only 23 to 38% of the Hf and Zr that could have eight bonds keep them. That can halve its permittivity.", "r²SCAN+rVV10": 28.2, "r²SCAN": 27.5, "PBEsol": 28.9, "LDA": 30.4, "HSE06": 25.9}, {"member": "ZrO2", "note": "In every method the tetragonal cell has distorted with the cell's own period, and only 23 to 62% of the Hf and Zr that could have eight bonds keep them. That can halve its permittivity.", "r²SCAN+rVV10": 33.9, "r²SCAN": 31.3, "PBEsol": 34.6, "LDA": 50.9, "HSE06": 28.7}], "agreement": {"margin": 0.3, "all methods": {"on_each_member's_sign": {"agree": 3, "disagree": 0}, "on_each_pair's_order": {"agree": 3, "disagree": 0}}, "r²SCAN against r²SCAN+rVV10": {"on_each_member's_sign": {"agree": 3, "disagree": 0}, "on_each_pair's_order": {"agree": 3, "disagree": 0}, "mean_difference": -1.47, "mean_absolute_difference_as_percent_of_the_mean_size": 4.8, "mean_absolute_difference_in_changes_between_members_as_percent_of_their_mean_size": 33.3}, "PBEsol against r²SCAN+rVV10": {"on_each_member's_sign": {"agree": 3, "disagree": 0}, "on_each_pair's_order": {"agree": 3, "disagree": 0}, "mean_difference": 0.7, "mean_absolute_difference_as_percent_of_the_mean_size": 2.3, "mean_absolute_difference_in_changes_between_members_as_percent_of_their_mean_size": 0.0}, "LDA against r²SCAN+rVV10": {"on_each_member's_sign": {"agree": 3, "disagree": 0}, "on_each_pair's_order": {"agree": 3, "disagree": 0}, "mean_difference": 7.2, "mean_absolute_difference_as_percent_of_the_mean_size": 23.4, "mean_absolute_difference_in_changes_between_members_as_percent_of_their_mean_size": 259.6}, "HSE06 against r²SCAN+rVV10": {"on_each_member's_sign": {"agree": 3, "disagree": 0}, "on_each_pair's_order": {"agree": 3, "disagree": 0}, "mean_difference": -3.6, "mean_absolute_difference_as_percent_of_the_mean_size": 11.7, "mean_absolute_difference_in_changes_between_members_as_percent_of_their_mean_size": 50.9}}}, {"quantity": "the monoclinic phase's mean static permittivity", "methods_and_checks": ["DFT, for one domain at 0 K, from structures that the learned potential PET-MAD proposed. Each functional has its own relaxations. Against measurements, the static permittivity of stress-free cells in r²SCAN+rVV10 had errors of −31 to +145% (8 values) in HfO2 and its alloys and −11 to +27% (6 values) in ZrO2 and its alloys."], "members": [{"member": "Hf0.5Zr0.5O2", "r²SCAN+rVV10": 21.4, "r²SCAN": 21.6, "PBEsol": 22.4, "LDA": 21.7, "HSE06": 21.0}, {"member": "HfO2", "r²SCAN+rVV10": 20.7, "r²SCAN": 20.9, "PBEsol": 21.7, "LDA": 21.2, "HSE06": 20.3}, {"member": "ZrO2", "r²SCAN+rVV10": 22.2, "r²SCAN": 22.4, "PBEsol": 23.2, "LDA": 22.3, "HSE06": 21.8}], "agreement": {"margin": 0.2, "all methods": {"on_each_member's_sign": {"agree": 3, "disagree": 0}, "on_each_pair's_order": {"agree": 3, "disagree": 0}}, "r²SCAN against r²SCAN+rVV10": {"on_each_member's_sign": {"agree": 3, "disagree": 0}, "on_each_pair's_order": {"agree": 3, "disagree": 0}, "mean_difference": 0.2, "mean_absolute_difference_as_percent_of_the_mean_size": 0.9, "mean_absolute_difference_in_changes_between_members_as_percent_of_their_mean_size": 0.0}, "PBEsol against r²SCAN+rVV10": {"on_each_member's_sign": {"agree": 3, "disagree": 0}, "on_each_pair's_order": {"agree": 3, "disagree": 0}, "mean_difference": 1.0, "mean_absolute_difference_as_percent_of_the_mean_size": 4.7, "mean_absolute_difference_in_changes_between_members_as_percent_of_their_mean_size": 0.0}, "LDA against r²SCAN+rVV10": {"on_each_member's_sign": {"agree": 3, "disagree": 0}, "on_each_pair's_order": {"agree": 3, "disagree": 0}, "mean_difference": 0.3, "mean_absolute_difference_as_percent_of_the_mean_size": 1.4, "mean_absolute_difference_in_changes_between_members_as_percent_of_their_mean_size": 26.7}, "HSE06 against r²SCAN+rVV10": {"on_each_member's_sign": {"agree": 3, "disagree": 0}, "on_each_pair's_order": {"agree": 3, "disagree": 0}, "mean_difference": -0.4, "mean_absolute_difference_as_percent_of_the_mean_size": 1.9, "mean_absolute_difference_in_changes_between_members_as_percent_of_their_mean_size": 0.0}}}]}